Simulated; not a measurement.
{"formula": "C6H18O6P3RuS6", "space_group": "C2/c", "property": "relaxed structure and formation energy", "method": {"name": "r²SCAN+rVV10", "program": "dft", "known_error": "On molecular and organic crystals with hydrogen in our tests, none with a Hubbard U, it put 14 formation energies 0.1 eV per atom below their measured enthalpies, and made volumes 5% too small, on average. Its competing phases and elements may have used any of our builds. Put on one zero, their energies agreed within 0.13 meV per atom in nine of ten, but about one magnetic run in fifty ended in another state."}, "notes": ["The hull is built from a list of measured and predicted phases of these elements, in the same method. Most of those were relaxed by a learned potential and then loosely by DFT, which in a few left the potential's cell as it was.", "In our tests the cohesive energies of 22 transition metals missed by 0.4 eV per atom on average, and a compound carries its elements' errors in proportion.", "The formation energy leaves out zero-point energy, which matters with so much hydrogen.", "The cohesive energy is relative to free atoms, and not to free molecules.", "An organic compound can lie far above the hull and still keep, since its bonds change only over high barriers.", "The groups are judged by their atoms' distances, and leave out bonds to metals.", "A label such as H1 counts that element's sites, in the structure's order.", "Our list of phases has no other structure of this formula, so none was compared.", "Without a U, the gap in r²SCAN+rVV10 of a compound with moments on an open d shell can be several times too narrow.", "The calculation leaves out spin–orbit coupling, which is strong on Ru, and can change or remove the moments, and with them the order and any gap.", "r²SCAN+rVV10 can choose the wrong magnetic order, or give one to a crystal that really has none."], "caution": "Some of these results are doubtful; see the notes after them.", "values": {"formation_energy_eV_per_atom": -0.53, "energy_above_hull_meV_per_atom": 155, "cohesive_energy_eV_per_atom": 4.06, "band_gap_eV": 0.7, "gap_is_direct": true, "least_direct_gap_eV": 0.7, "density_g_per_cm3": 2.0, "volume_Å3_per_atom": 11.87, "magnetic_order": "ferromagnetic", "kind_of_order_is_decided_in_this_method": false, "net_moment_μB_per_formula_unit": 1.0, "covalent_groups_of_non_metals_per_formula_unit": {"C2H6O2PS2": 3}, "dimensions_of_bonding": 0, "is_polar": false, "nearest_neighbours_Å": {"H–C": 1.09, "C–O": 1.44, "P–O": 1.58, "P–S": 1.99, "Ru–S": 2.37}, "neighbours": {"Ru": "6 S (2 at 2.37, 2 at 2.40 and 2 at 2.49 Å) [RuS₆ octahedron, angles 81 to 97°]", "H1, H2, H3, H4, H5, H6, H7, H8 and H9": "1 C at 1.09 Å", "C1, C2 and C3": "3 H at 1.09 Å and 1 O at 1.44 to 1.45 Å", "P1 and P2": "2 O at 1.58 Å (96° apart) and 2 S at 1.99 to 2.01 Å", "O1, O2 and O3": "1 C at 1.44 to 1.45 Å and 1 P at 1.58 Å (C–O–P 118 to 120°)", "S1, S2 and S3": "1 P at 1.99 to 2.01 Å and 1 Ru at 2.37 to 2.49 Å (P–S–Ru 86 to 88°)"}, "lowest_mixture_of_other_formulas": [{"formula": "CH5PO3", "space_group": "P2_1/c", "share_of_atoms": 0.357, "formation_energy_eV_per_atom": -1.091, "structure_is_from": "the Materials Project"}, {"formula": "CH4", "space_group": "I-43m", "share_of_atoms": 0.299, "formation_energy_eV_per_atom": -0.258, "structure_is_from": "the Materials Project"}, {"formula": "P2S7", "space_group": "P-1", "share_of_atoms": 0.129, "formation_energy_eV_per_atom": -0.174, "structure_is_from": "the Materials Project"}, {"formula": "H3PO4", "space_group": "P2_1/c", "share_of_atoms": 0.086, "formation_energy_eV_per_atom": -1.641, "structure_is_from": "the Materials Project"}, {"formula": "RuS2", "space_group": "Pa-3", "share_of_atoms": 0.075, "formation_energy_eV_per_atom": -0.74, "structure_is_from": "the Materials Project"}, {"formula": "C", "share_of_atoms": 0.054}], "energy_above_that_mixture_meV_per_atom": 155}, "measured": ["Measured at 298 K: a = 14.121 Å, b = 11.192 Å, c = 12.979 Å and β = 97.12° (Ng, Acta Crystallographica E, 2001; COD 2200873). The relaxed volume is 6.7% smaller. In the measured cell, the relaxed fractional coordinates put every atom but H within 0.20 Å of its measured place, and every H within 0.73 Å. A measured place of H is often rough, above all where it was found with X-rays, which hardly see H and put it too near the atom that it is bonded to.", "Measured: volume 12.72 Å³/atom (298 K, diffraction)."], "structure": {"cell": {"a": 13.823, "b": 10.995, "c": 12.574, "beta": 96.43}, "sites": [["Ru", "4e", 0, 0.1593, 0.25], ["H", "8f", 0.0823, 0.1346, 0.9885], ["H", "8f", 0.081, 0.3992, 0.4523], ["H", "8f", 0.0818, 0.1988, 0.8577], ["H", "8f", 0.1074, 0.2984, 0.6613], ["H", "8f", 0.1015, 0.4464, 0.991], ["H", "8f", 0.1605, 0.2596, 0.9677], ["H", "8f", 0.1822, 0.4801, 0.4096], ["H", "8f", 0.209, 0.3029, 0.7627], ["H", "8f", 0.2224, 0.2378, 0.6349], ["C", "8f", 0.1071, 0.4874, 0.4279], ["C", "8f", 0.1265, 0.1776, 0.9326], ["C", "8f", 0.186, 0.308, 0.677], ["P", "4e", 0, 0.436, 0.25], ["P", "8f", 0.1829, 0.0258, 0.351], ["O", "8f", 0.047, 0.468, 0.834], ["O", "8f", 0.2056, 0.0981, 0.913], ["O", "8f", 0.2083, 0.4267, 0.6371], ["S", "8f", 0.0943, 0.3212, 0.1915], ["S", "8f", 0.0909, 0.1315, 0.4228], ["S", "8f", 0.1213, 0.0074, 0.201]], "relaxed_in": "r²SCAN+rVV10", "before_relaxation": {"source": "a measured one from the Crystallography Open Database", "space_group": "C2/c", "cell": {"a": 14.121, "b": 11.192, "c": 12.979, "beta": 97.12}, "sites": [["Ru", "4e", 0, 0.1608, 0.25], ["H", "8f", 0.0774, 0.1233, 0.9689], ["H", "8f", 0.0822, 0.4355, 0.4586], ["H", "8f", 0.0833, 0.1891, 0.8633], ["H", "8f", 0.1197, 0.3022, 0.6601], ["H", "8f", 0.1394, 0.4446, 0.9576], ["H", "8f", 0.1423, 0.2366, 0.9654], ["H", "8f", 0.1681, 0.4454, 0.3934], ["H", "8f", 0.2082, 0.3039, 0.7458], ["H", "8f", 0.2177, 0.2502, 0.636], ["C", "8f", 0.1157, 0.4877, 0.4169], ["C", "8f", 0.1185, 0.1663, 0.9284], ["C", "8f", 0.1878, 0.3112, 0.6728], ["P", "4e", 0, 0.4334, 0.25], ["P", "8f", 0.1782, 0.0312, 0.351], ["O", "8f", 0.0512, 0.472, 0.828], ["O", "8f", 0.1973, 0.0914, 0.9096], ["O", "8f", 0.2143, 0.4276, 0.6372], ["S", "8f", 0.0881, 0.3229, 0.1868], ["S", "8f", 0.0926, 0.1409, 0.4182], ["S", "8f", 0.1175, 0.016, 0.2044]]}}, "notes_on_the_results": {"notes": ["DFT reaches this structure both by itself and after a learned potential has taken the relaxation's first steps. No distortion of lower symmetry was looked for, except any that an order of spins or orbitals brings, so the crystal may be unstable against one.", "Its volume ends 7% smaller than in the measured structure from which it began. The calculation leaves out thermal and zero-point expansion.", "Through its 6 S, Ru shares edges with 3 P. Through its 2 O and 2 S, each P shares an edge with 1 Ru. That count leaves out C.", "The strongest bonds, judged by their lengths, form separate RuH₁₈C₆P₃O₆S₆ groups, and the shortest contact between those is H–H at 2.24 Å. Between atoms other than H it is C–O at 2.92 Å.", "The formation energy is relative to hcp Ru, H₂ molecules, graphite, black P (measured enthalpies usually start from red P or else from white P, which lies higher), O₂ molecules and orthorhombic S₈.", "The magnetic order is undecided, since the lowest states are too close to rank with confidence. The spins lie 7.2 Å or more apart and hardly couple, so they would be paramagnetic at all but the lowest temperatures.", "The band gap is direct, at a point near k = (0, 0.47, 0). Both edges of the gap belong to the minority spin. The valence bands are as high at the zone-boundary point k = (0.5, 0.5, 0), to within 0.01 eV. The conduction bands are as low at a point near k = (0.59, 0, −0.37), to within 0.01 eV. Here k is in the reciprocal axes of the conventional cell."]}, "run_times": {"relaxation_and_ground_state": ["The learned potential PET-MAD, first guess at the structure, which DFT may not use (80 atoms): 44 s on 4 vCPUs (AMD EPYC).", "r²SCAN+rVV10 single point, 17 runs: from 15 s (80 atoms, 16 k-points, light settings) to 74 s (80 atoms, 64 k-points, spin-polarised) on 16 vCPUs (Intel Xeon), summing to 11 min.", "r²SCAN+rVV10 relaxation, 4 runs (80 atoms, spin-polarised): from 69 s (48 k-points, 2 steps) to 2.6 min (24 k-points, 11 steps) on 16 vCPUs (Intel Xeon), summing to 6.8 min.", "r²SCAN+rVV10 single point with band energies, 2 runs (80 atoms, 48 k-points, spin-polarised): 2.2 min (bands at 79 k-points) and 2.7 min (bands at 58 k-points) on 16 vCPUs (Intel Xeon).", "Together these used 6.1 vCPU-hours."]}}